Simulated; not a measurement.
{"formula": "Pt", "space_group": "Fm-3m", "property": "a calculation that gave no result", "of": "relaxed structure and ground state", "method": {"name": "r²SCAN0", "program": "dft", "in_general": "The crystal is relaxed with density functional theory in a plane-wave PAW code, using r²SCAN0, a hybrid of r²SCAN with a quarter of exact exchange, with spin. DFT starts from a learned potential's guess (PET-MAD or PET-OMat) where that lies near the starting structure, and from the starting structure too where the guess goes far. A few collinear magnetic orders are tried wherever a moment survives, and the relaxation keeps the starting symmetry unless such an order lowers it. All this is at 0 K, for perfectly ordered crystals, without zero-point energy, spin–orbit coupling, a Hubbard U or long-range dispersion forces. Here r²SCAN relaxes each crystal first and searches its magnetic orders. r²SCAN0 then relaxes it again on a coarser k-mesh, and its energy is corrected to the usual mesh by the change that r²SCAN shows between the two. In HSE06, where we tested it, that leaves an error of about 2 meV per atom in an insulator, and up to 20 in a metal. Where both functionals give a crystal no moments and a gap of over 0.15 eV, and r²SCAN shows that the coarser mesh displaces its structure, that is corrected in the same way."}, "notes": ["Its times may leave out other runs that it had begun."], "structure": {"relaxed_in": null, "starting_structure": "a measured one from the Crystallography Open Database", "before_relaxation": {"space_group": "Fm-3m", "cell": {"a": 3.922}, "sites": [["Pt", "4a", 0, 0, 0]]}}, "notes_on_the_results": {"notes": ["The electrons lost their state as the crystal relaxed in r²SCAN0."]}, "run_times": {"this_calculation": ["r²SCAN single point, 6 runs: from 1 s (1 atom, 15×15×15 k-mesh, light settings) to 12 s (2 atoms, 1,728 k-points, spin-polarised, light settings) on 4 vCPUs (Intel Xeon), summing to 32 s.", "r²SCAN relaxation, 2 runs (1 atom): 5 s (18×18×18 k-mesh, 5 steps) and 8 s (24×24×24 k-mesh, 4 steps) on 4 vCPUs (Intel Xeon).", "r²SCAN0 single point, 3 runs (1 atom, 14×14×14 k-mesh): from 19 s to 56 s (spin-polarised) on 16 vCPUs (Intel Xeon), summing to 2.1 min.", "r²SCAN0 relaxation, 2 runs (1 atom, 14×14×14 k-mesh, spin-polarised, 7 steps): 2.8 to 3.3 min each on 16 vCPUs (AMD EPYC).", "Together these used 2.3 vCPU-hours."]}}